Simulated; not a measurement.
{"property": "hyperfine couplings of a paramagnetic defect, as ESR and ENDOR would see them", "host": "α-Al₂O₃", "formula": "Al2O3", "defect": "Mo on a site of Al", "symbol": "Mo_Al", "charge": 0, "spin_S": "3/2", "method": "Every coupling is calculated by DFT, and not measured, in the plane-wave PAW program VASP 6.6.1 (a patched build), with the tensors as in Szász, Hornos, Marsman and Gali (Phys. Rev. B 88, 075202). Each is under its method's name: the screened hybrid HSE06; DD-PBE0, an unscreened hybrid with a share of 1/ε∞ = 0.322 of exact exchange (with ε∞ from r²SCAN in our DFT code); the meta-GGA r²SCAN; or the GGA PBEsol. With less exact exchange a trapped carrier tends to spread further. The cell has 190 sites, on r²SCAN's lattice from our DFT code, with the Γ point alone, a cutoff of 400 eV and the PAW files Al_GW, Mo_sv_GW and O. The starting structure and the spin came from an earlier search over sites, shapes and spins, in r²SCAN and HSE06 in our DFT code. HSE06 relaxed it at that spin, aiming at forces under 0.05 eV/Å. Each method was then made self-consistent at that one structure and spin, from HSE06's orbitals. The contact term includes VASP's perturbative term for the core's polarisation at Mo and O, which VASP finds with a GGA's potential in every method. It leaves out the frozen core's polarisation at Al. No zero-field splitting is given, since this method can't give one for spins on heavier atoms or on separate anions. The calculation is scalar-relativistic, with no spin–orbit coupling, and so has no g shift and no orbital term. It has no vibrations either. Nuclear spins, moments and abundances are from EasySpin's table, after Stone (IAEA INDC(NDS)-0658 and 0650).", "lab_check": "For transition-metal guests' own nuclei, the method missed its check against 28 measured couplings: HSE06's median error in a coupling's size was 39%, with 8 within 30%. DD-PBE0's was 39%, r²SCAN's 51% and PBEsol's 48%. Even the 16 d³ and d⁵ ions of V to Fe, which have little orbital moment, were all too small in size in HSE06, by 30 to 57%. The 5 d⁷ and d⁸ ions of Co, Ni and Cu, whose orbital term is left out, were all too large, by 15 to 216%. For nuclei other than transition-metal guests' own, the method passed its check against 73 measured couplings of 45 centres: HSE06's median error in a coupling's size was 7%, with 65 within 30%. DD-PBE0's was 7%, r²SCAN's 10% and PBEsol's 19%. HSE06's median error in 16 measured quadrupole couplings' sizes was 8%, and 58 of 71 centres had the point group of their source's model. Signs weren't checked, and many of the measured values were read from abstracts or from others' tables. Another 8 measured centres have no finished calculation.", "known_error": "In tests in HSE06 on a few centres, the largest coupling of the atom with the most spin changed by up to 7% in a cell twice as large (5 centres, in SiC, AlN, Si₃N₄ and HfO₂), by up to 3% with a higher cutoff and finer grids (9 centres), and by under 1% when relaxed further (10). In the first two of those tests, weaker couplings changed by up to 11% and 6%. All of those were at the Γ point. For five more centres in smaller cells of InGaZnO₄, In₂O₃ and ZnO, three of them at a mean-value point, the higher cutoff and finer grids changed none by over 4%. In narrower gaps the spin reaches further, and the errors are larger: for Se⁺ in Si, in PBEsol, 512 sites on a mesh changed the nearest Si's coupling by about 20%, and a weaker one by over a factor of two. Each PAW file was tested on a few small radicals or free ions, against all-electron X2C in PySCF in the same functional, with the coupling's operator by our own code. Each isotope below has VASP's error in a for the worst test with s-like spin, and for the worst with pure p or d spin, whose a comes from polarisation alone, where there was such a test. Those errors are percentages of the all-electron HSE06 value, and a positive one lies on the side away from zero. With p or d spin, much of r²SCAN's and PBEsol's difference from HSE06 in a is this error in the core's treatment, so b and the atoms' spins compare the functionals more fairly. The field gradients weren't tested in that way. Quadrupole couplings of B, Zn, Ga, Ge and In may be somewhat off. Searching 47 defects again, with three times the random moves, found a state that was over 0.1 eV lower at 5 of their 154 stable charges (3%), all in oxides.", "definitions": "Couplings are for H = S·A·I, with the state's whole spin S, and include the sign of the isotope's magnetic moment. The isotropic part a is the contact term. The axial part b is half of the dipolar principal value of largest size, so an axial tensor has a + 2b along its axis and a − b across it. At g = 2, 28.0 MHz splits a line by 1 mT. Vzz is the electric field gradient's principal value of largest size, and η is |Vxx − Vyy|/|Vzz|. In the methods other than HSE06, b and Vzz are from the principal values whose axes lie nearest to HSE06's. An atom's spin is the net spin, in electrons, of all the space that is nearer to it than to any other atom, so a vacancy's is shared among its neighbours. The parts by angular momentum are those within its PAW sphere, which misses much of a diffuse orbital and can take in some of a neighbour's. Places are in Å from the defect's middle. They and the axes are in the Cartesian frame of the primitive cell below. A small v is a vacancy.", "notes": ["Spin lies in the d shell of Mo. Except in high-spin d⁵ and octahedral d³, the missing orbital term can change its couplings by up to a factor of three, or even their sign.", "The quadrupole coupling of Al may be somewhat too small, through its PAW file."], "structure_in_HSE06": {"in_words": "One Mo lies on a 6-fold site of Al, with 6 O at 2.03 to 2.08 Å.", "atoms_as_element_x_y_z_spin": ["Mo 0.00 0.00 0.00 2.38", "O 1.82 -0.12 0.90 0.10", "O -1.01 -1.51 0.90 0.10", "O -0.80 1.63 0.90 0.10", "O 0.74 1.35 -1.40 0.07", "O 0.80 -1.31 -1.40 0.07", "O -1.54 -0.03 -1.40 0.07"]}, "spin_on_all_atoms_by_element": {"HSE06": {"Al": 0.06, "Mo": 2.38, "O": 0.56}, "DD-PBE0": {"Al": 0.05, "Mo": 2.4, "O": 0.55}, "r²SCAN": {"Al": 0.06, "Mo": 2.35, "O": 0.58}, "PBEsol": {"Al": 0.08, "Mo": 2.27, "O": 0.65}}, "isotopes": {"⁹⁵Mo": {"I": "5/2", "γ/2π_MHz/T": -2.788, "Q_barn": -0.022, "natural_abundance_percent": 15.92, "tests_on_radicals": {"with pure d spin": {"all_electron_a_in_HSE06_MHz": 182, "VASP's_error_percent": {"HSE06": -7, "r²SCAN": -14, "PBEsol": -7}}}}, "²⁷Al": {"I": "5/2", "γ/2π_MHz/T": 11.103, "Q_barn": 0.1466, "natural_abundance_percent": 100.0, "tests_on_radicals": {"with s-like spin": {"all_electron_a_in_HSE06_MHz": 640, "VASP's_error_percent": {"HSE06": -1, "r²SCAN": -5, "PBEsol": 0}}, "with pure p spin": {"all_electron_a_in_HSE06_MHz": -118, "VASP's_error_percent": {"HSE06": 4, "r²SCAN": 11, "PBEsol": -4}}, "VASP's_error_in_b_in_HSE06_percent": 0}}, "¹⁷O": {"I": "5/2", "γ/2π_MHz/T": -5.774, "Q_barn": -0.0256, "natural_abundance_percent": 0.038, "tests_on_radicals": {"with s-like spin": {"all_electron_a_in_HSE06_MHz": -275, "VASP's_error_percent": {"HSE06": 3, "r²SCAN": 15, "PBEsol": 6}}, "with pure p spin": {"all_electron_a_in_HSE06_MHz": -58.8, "VASP's_error_percent": {"HSE06": 5, "r²SCAN": 69, "PBEsol": 19}}, "VASP's_error_in_b_in_HSE06_percent": 2}}}, "about_the_shells": "No symmetry was imposed on the runs. The approximate point group has those of the crystal's operations that keep the nearby atoms within 0.07 Å (0.2 Å in a flexible network, if its bonds match), and the main spins and their couplings within 15%, in HSE06 or on a mesh if one was run. Spins and tensors are averaged over it, since the supercell and its k-point often have less symmetry than the defect. Where they split like nuclei by more than that, the group found is too low. A shell is the nuclei of one element that lie about as far from the defect's middle and whose principal values match within about 5% of the largest, by symmetry or by chance. Its values are their mean, and its place, neighbours and axis are those of one of them. Only the defect's own atoms, those with the most spin and the most strongly coupled are given, and none that lies nearly as close to the defect's image in the next cell. The values are for one frozen structure, whose spin can be gathered on fewer atoms than ESR finds. A real centre that hops or tunnels between like distortions shows their average, and one on another of the host's sites may differ.", "approximate_point_group": "C3", "shells": [{"nucleus": "⁹⁵Mo", "count": 1, "role": "the defect's own and the one with the most spin in HSE06", "place_Å": "0.00 0.00 0.00", "neighbours": "6 O at 2.03 to 2.08 Å", "spin_on_each_atom": {"HSE06": 2.38, "DD-PBE0": 2.398, "r²SCAN": 2.354, "PBEsol": 2.273}, "spin_in_its_sphere_in_HSE06": {"s": 0.009, "d": 2.151, "f": 0.002}, "isotropic_a_MHz": {"HSE06": 91.9, "DD-PBE0": 102, "r²SCAN": 90.0, "PBEsol": 64.4}, "core's_part_of_a_in_HSE06_MHz": 16.6, "axial_b_MHz": {"HSE06": -0.57, "DD-PBE0": -0.55, "r²SCAN": -0.45, "PBEsol": -0.59}, "principal_values_in_HSE06_MHz": [92.5, 92.5, 90.8], "axis_of_b_in_HSE06": "0.00 0.00 1.00", "quadrupole_coupling_eQVzz/h_MHz": {"HSE06": -0.64, "DD-PBE0": -0.66, "r²SCAN": -0.66, "PBEsol": -0.55}, "η_in_HSE06": 0.0}, {"nucleus": "²⁷Al", "count": 3, "place_Å": "-0.02 2.77 2.19", "from_the_nearest_atom_with_the_most_spin_Å": 3.53, "neighbours": "6 O at 1.85 to 2.00 Å", "spin_on_each_atom": {"HSE06": 0.004, "DD-PBE0": 0.004, "r²SCAN": 0.005, "PBEsol": 0.006}, "spin_in_its_sphere_in_HSE06": {"s": 0.002, "p": 0.002, "d": 0.001}, "isotropic_a_MHz": {"HSE06": 5.34, "DD-PBE0": 5.0, "r²SCAN": 5.76, "PBEsol": 7.07}, "axial_b_MHz": {"HSE06": 0.71, "DD-PBE0": 0.7, "r²SCAN": 0.72, "PBEsol": 0.76}, "principal_values_in_HSE06_MHz": [6.75, 4.67, 4.59], "axis_of_b_in_HSE06": "0.16 0.76 0.63", "quadrupole_coupling_eQVzz/h_MHz": {"HSE06": -4.26, "DD-PBE0": -4.3, "r²SCAN": -4.1, "PBEsol": -4.09}, "η_in_HSE06": 0.51}, {"nucleus": "²⁷Al", "count": 3, "place_Å": "-2.42 1.39 1.71", "from_the_nearest_atom_with_the_most_spin_Å": 3.27, "neighbours": "6 O at 1.82 to 1.99 Å", "spin_on_each_atom": {"HSE06": 0.004, "DD-PBE0": 0.004, "r²SCAN": 0.004, "PBEsol": 0.006}, "spin_in_its_sphere_in_HSE06": {"s": 0.002, "p": 0.002, "d": 0.001}, "isotropic_a_MHz": {"HSE06": 5.27, "DD-PBE0": 4.98, "r²SCAN": 5.66, "PBEsol": 6.79}, "axial_b_MHz": {"HSE06": 0.67, "DD-PBE0": 0.67, "r²SCAN": 0.67, "PBEsol": 0.69}, "principal_values_in_HSE06_MHz": [6.62, 4.71, 4.5], "axis_of_b_in_HSE06": "0.83 -0.21 -0.51", "quadrupole_coupling_eQVzz/h_MHz": {"HSE06": -2.96, "DD-PBE0": -2.99, "r²SCAN": -2.84, "PBEsol": -2.82}, "η_in_HSE06": 0.95}, {"nucleus": "²⁷Al", "count": 3, "place_Å": "-2.40 1.39 -2.18", "from_the_nearest_atom_with_the_most_spin_Å": 3.53, "neighbours": "6 O at 1.84 to 1.98 Å", "spin_on_each_atom": {"HSE06": 0.004, "DD-PBE0": 0.003, "r²SCAN": 0.004, "PBEsol": 0.004}, "spin_in_its_sphere_in_HSE06": {"s": 0.001, "p": 0.001, "d": 0.001}, "isotropic_a_MHz": {"HSE06": 4.23, "DD-PBE0": 3.95, "r²SCAN": 4.63, "PBEsol": 5.69}, "axial_b_MHz": {"HSE06": 0.61, "DD-PBE0": 0.6, "r²SCAN": 0.61, "PBEsol": 0.63}, "principal_values_in_HSE06_MHz": [5.45, 3.67, 3.58], "axis_of_b_in_HSE06": "0.61 -0.51 0.60", "quadrupole_coupling_eQVzz/h_MHz": {"HSE06": 2.25, "DD-PBE0": 2.28, "r²SCAN": 2.14, "PBEsol": 2.12}, "η_in_HSE06": 0.83}, {"nucleus": "²⁷Al", "count": 3, "place_Å": "-0.01 2.80 -0.47", "from_the_nearest_atom_with_the_most_spin_Å": 2.84, "neighbours": "6 O at 1.84 to 1.97 Å", "spin_on_each_atom": {"HSE06": 0.004, "DD-PBE0": 0.004, "r²SCAN": 0.004, "PBEsol": 0.007}, "spin_in_its_sphere_in_HSE06": {"s": 0.001, "p": -0.001, "d": 0.001}, "isotropic_a_MHz": {"HSE06": 2.96, "DD-PBE0": 2.69, "r²SCAN": 3.11, "PBEsol": 4.64}, "axial_b_MHz": {"HSE06": 0.71, "DD-PBE0": 0.71, "r²SCAN": 0.69, "PBEsol": 0.73}, "principal_values_in_HSE06_MHz": [4.39, 2.3, 2.2], "axis_of_b_in_HSE06": "-0.01 0.99 -0.17", "quadrupole_coupling_eQVzz/h_MHz": {"HSE06": -1.91, "DD-PBE0": -1.93, "r²SCAN": -1.82, "PBEsol": -1.83}, "η_in_HSE06": 0.52}, {"nucleus": "¹⁷O", "count": 3, "place_Å": "-0.80 1.63 0.90", "from_the_nearest_atom_with_the_most_spin_Å": 2.03, "neighbours": "3 Al at 1.82 to 1.97 Å and 1 Mo at 2.03 Å", "spin_on_each_atom": {"HSE06": 0.103, "DD-PBE0": 0.101, "r²SCAN": 0.107, "PBEsol": 0.116}, "spin_in_its_sphere_in_HSE06": {"p": 0.031}, "isotropic_a_MHz": {"HSE06": -0.33, "DD-PBE0": -0.46, "r²SCAN": -3.8, "PBEsol": 0.42}, "core's_part_of_a_in_HSE06_MHz": 2.02, "axial_b_MHz": {"HSE06": 2.11, "DD-PBE0": 2.07, "r²SCAN": 2.0, "PBEsol": 2.23}, "principal_values_in_HSE06_MHz": [3.89, -3.29, -1.59], "axis_of_b_in_HSE06": "-0.35 0.93 0.14", "quadrupole_coupling_eQVzz/h_MHz": {"HSE06": 2.19, "DD-PBE0": 2.19, "r²SCAN": 2.09, "PBEsol": 2.06}, "η_in_HSE06": 0.49}, {"nucleus": "²⁷Al", "count": 1, "place_Å": "0.00 0.00 -2.70", "from_the_nearest_atom_with_the_most_spin_Å": 2.7, "neighbours": "6 O at 1.84 to 2.02 Å", "spin_on_each_atom": {"HSE06": 0.005, "DD-PBE0": 0.004, "r²SCAN": 0.004, "PBEsol": 0.008}, "spin_in_its_sphere_in_HSE06": {"s": -0.001, "p": -0.001, "d": 0.001}, "isotropic_a_MHz": {"HSE06": -2.29, "DD-PBE0": -2.44, "r²SCAN": -2.18, "PBEsol": -1.0}, "axial_b_MHz": {"HSE06": 0.72, "DD-PBE0": 0.72, "r²SCAN": 0.7, "PBEsol": 0.74}, "principal_values_in_HSE06_MHz": [-3.01, -3.01, -0.85], "axis_of_b_in_HSE06": "0.00 0.00 1.00", "quadrupole_coupling_eQVzz/h_MHz": {"HSE06": 3.74, "DD-PBE0": 3.79, "r²SCAN": 3.54, "PBEsol": 3.53}, "η_in_HSE06": 0.0}, {"nucleus": "¹⁷O", "count": 3, "place_Å": "-1.54 -0.03 -1.40", "from_the_nearest_atom_with_the_most_spin_Å": 2.08, "neighbours": "3 Al at 1.84 to 2.02 Å and 1 Mo at 2.08 Å", "spin_on_each_atom": {"HSE06": 0.069, "DD-PBE0": 0.068, "r²SCAN": 0.072, "PBEsol": 0.077}, "spin_in_its_sphere_in_HSE06": {"p": 0.018}, "isotropic_a_MHz": {"HSE06": -0.56, "DD-PBE0": -0.55, "r²SCAN": -3.06, "PBEsol": -0.35}, "core's_part_of_a_in_HSE06_MHz": 1.2, "axial_b_MHz": {"HSE06": 1.54, "DD-PBE0": 1.51, "r²SCAN": 1.42, "PBEsol": 1.58}, "principal_values_in_HSE06_MHz": [-2.96, 2.52, -1.24], "axis_of_b_in_HSE06": "0.43 0.16 0.89", "quadrupole_coupling_eQVzz/h_MHz": {"HSE06": 2.44, "DD-PBE0": 2.44, "r²SCAN": 2.3, "PBEsol": 2.28}, "η_in_HSE06": 0.47}], "agreement_between_methods": {"about": "Each is against HSE06. The overlap is 1 − Σ|s − s′|/Σ(|s| + |s′|) over all atoms, and is 1 where their spins are the same. The counts and the mean are over the shells above that have a principal value of 5 MHz or more in HSE06, and the mean is of the changes' sizes, in the principal value whose axis lies nearest to that of HSE06's largest.", "DD-PBE0": {"overlap_of_the_atoms'_spins": 0.99, "shells_with_the_same_sign_of_a": "4 of 4", "same_strongest_shell": true, "mean_change_in_the_largest_principal_value_percent": 6}, "r²SCAN": {"overlap_of_the_atoms'_spins": 0.99, "shells_with_the_same_sign_of_a": "4 of 4", "same_strongest_shell": true, "mean_change_in_the_largest_principal_value_percent": 6}, "PBEsol": {"overlap_of_the_atoms'_spins": 0.96, "shells_with_the_same_sign_of_a": "4 of 4", "same_strongest_shell": true, "mean_change_in_the_largest_principal_value_percent": 27}}, "host_crystal": {"space_group": "R-3c", "primitive_cell_Å": ["-4.7596 0.0000 0.0000", "2.3798 -4.1219 0.0000", "-2.3798 1.3740 4.3321"], "supercell_matrix": [[-2, -3, -1], [0, 2, -1], [3, 0, -1]], "nearest_image_Å": 12.7}, "run_times": ["a rough start in PBEsol or PBEsol+U, an HSE06 relaxation, and the couplings in HSE06 and then in the three other methods, in VASP (190 atoms): 5,277 s on 16 vCPUs (AMD EPYC)."]}